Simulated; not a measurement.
{"formula": "Ba2In3Bi5", "space_group": "Ibam", "property": "plasma frequency and Fermi velocity", "method": {"name": "r²SCAN+rVV10", "program": "The DFT code and BoltzTraP2 26.3.1", "known_error": "In our tests on 28 metals, its plasma frequencies missed the measured ones by 13% in the median and were mostly too high, most of all in the magnets Fe and FeSn, at 1.7 and 2.6 times the measured."}, "notes": ["BoltzTraP2 interpolated the bands from 2735 irreducible k-points. The sums over the Fermi surface are at 300 K, without spin–orbit coupling. The plasma frequency is Drude's, unscreened. All electrons are taken to have one mean free path λ, which isn't calculated. Correlations that make electrons heavier are left out."], "structure": {"cell": {"a": 10.471, "b": 15.329, "c": 8.837}, "sites": [["Ba", "8j", 0.247, 0.1353, 0], ["In", "4a", 0, 0, 0.25], ["In", "8j", 0.1126, 0.3821, 0], ["Bi", "4b", 0.5, 0, 0.25], ["Bi", "8g", 0, 0.2723, 0.25], ["Bi", "8j", 0.1091, 0.8866, 0]], "relaxed_in": "r²SCAN+rVV10", "starting_structure": "a calculated one from the Alexandria database"}, "values": {"plasma_frequency_eV": 2.34, "rms_fermi_velocity_1e5_m_per_s": 4.75, "resistivity_times_mean_free_path_1e-16_ohm_m2": 47.3, "lowest_plasma_frequency_eV": 0.76, "highest_plasma_frequency_eV": 3.51, "resistivity_times_mean_free_path_along_best_axis_1e-16_ohm_m2": 22.5, "resistivity_times_mean_free_path_along_worst_axis_1e-16_ohm_m2": 295}, "ground_state": {"method": "r²SCAN+rVV10", "program": "dft", "energy_above_hull_meV_per_atom": 93, "magnetic_order": "none"}, "notes_on_the_results": {"notes": ["The plasma frequency is 3.51 eV along c, 1.88 along b and 0.76 along a, with a root mean square of 2.34. On their own k-mesh, these sums have 0.33 states per eV and atom at the Fermi level.", "The resistivity times λ is 22.5 × 10⁻¹⁶ Ω m² along c, 63.7 along b and 295 along a, with a harmonic mean of 47.3."]}, "run_times": {"this_property": ["r²SCAN+rVV10 single point with band energies, 12 runs (20 atoms, 72 k-points): from 27 s (bands at 30 k-points) to 6.5 min (bands at 1,367 k-points) on 16 vCPUs, summing to 23 min.", "BoltzTraP2, band interpolation and Boltzmann transport, 6 runs (20 atoms, 8 bands): from 2 s (30 irreducible k-points) to 50 s (2,735 irreducible k-points) on 4 vCPUs (AMD EPYC), summing to 72 s.", "Together these used 6.2 vCPU-hours."]}}